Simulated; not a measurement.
{"formula": "NbWO4", "space_group": "Cmmm", "property": "band gap and magnetic moments under pressure", "method": {"name": "r²SCAN+U (U = 3 eV on W), from cells of slightly less and more volume with the shape and atoms relaxed, at 0 K", "program": "dft", "known_error": "In our tests of r²SCAN on nine mostly stiff crystals without moments, the gap's dE/d ln V was on average 1.0 eV from the measured one and its dE/dP 7 meV per GPa, though a soft crystal's error per GPa can be many times that, and those tests say nothing of a magnet's slopes."}, "notes": ["The slopes leave out spin–orbit coupling, which can change them.", "The remaining notes are on the crystal's structure and ground state.", "The gap in r²SCAN+U may be too narrow, but a U on Mo or W can also open a gap in a crystal that is really a metal.", "The magnetic orders were compared without spin–orbit coupling, which is strong on W, and can change which is lowest.", "r²SCAN+U can choose the wrong magnetic order, or give one to a crystal that really has none."], "caution": "The crystal's structure or ground state is in some doubt; see the notes after the results.", "structure": {"cell": {"a": 6.76, "b": 6.8, "c": 3.123}, "sites": [["Nb", "2a", 0, 0, 0], ["W", "2c", 0.5, 0, 0.5], ["O", "4g", 0.2904, 0, 0], ["O", "4j", 0, 0.188, 0.5]], "relaxed_in": "r²SCAN+U (U = 3 eV on W)", "starting_structure": "a calculated one from the Alexandria database"}, "values": {"gap_slope_with_pressure_meV_per_GPa": -18.8, "gap_slope_with_log_volume_eV": 4.28, "least_direct_gap_slope_with_log_volume_eV": 3.98, "log_moment_slope_with_log_volume": 0.45, "hydrostatic_bulk_modulus_GPa": 228}, "ground_state": {"method": "r²SCAN+U", "program": "dft", "energy_above_hull_meV_per_atom": 66, "band_gap_eV": 0.2, "band_gap_with_spin_orbit_eV": 0.23, "magnetic_order": "antiferromagnetic"}, "notes_on_the_results": {"notes": ["With 1% less and more volume (steps of 0.01 in ln V), and the shape and atoms relaxed, in the same magnetic order, the pressure changes by +2.33 and −2.22 GPa, which is a bulk modulus of 228 GPa. Each 1% of volume changes a by 0.33%, b by 0.44% and c by 0.23%.", "The r²SCAN+U gap changes by −42 meV when squeezed and by +43 meV when stretched, so dE/d ln V is 4.28 eV and dE/dP is −18.8 meV per GPa.", "The least direct gap changes by −39 meV when squeezed and by +40 meV when stretched, so its dE/d ln V is 3.98 eV and its dE/dP is −17.5 meV per GPa.", "The integral of the spin density's size, which is 0.46 μB per atom, changes by −0.46% when squeezed and by +0.45% when stretched, so d ln m/d ln V is 0.45.", "The remaining notes are on the crystal's structure and ground state.", "Another structure of this formula, one built by analogy in space group I4_1md, lies 13 meV per atom below the crystal.", "The lowest calculated mixture of competing phases rests on the fitted energy of W, with which that metal's compounds are usually off by 0.1 eV for each of its atoms, and seldom by over 0.3. Alloys and other metal-rich compounds of W are left out in r²SCAN+U, and one of them might lower the mixture.", "Against the structure on which the magnetic orders were first compared, the lowest one's relaxation strains the crystal by up to 1.5% and shifts atoms by up to 0.04 Å.", "A U works against bonds between atoms of Mo or W, and favours moments in their place. In this crystal, atoms of Mo or W have moments, and their polyhedra share edges or faces. Not all such neighbours really bond. But if these do, their moments, their couplings and the gap may be false, and a form with shorter bonds may be more stable. An oxide may also seem much more stable than it is: of 36 with such moments, the U lowered the energy above the hull in 28, and by over 100 meV per atom in 11."]}, "run_times": {"this_property": ["r²SCAN+U relaxation in a fixed cell, 6 runs (12 atoms, 256 k-points, spin-polarised): from 10 s (1 step) to 22 s (3 steps) on 16 vCPUs (AMD EPYC), summing to 94 s.", "r²SCAN+U single point with band energies, 3 runs (12 atoms, 256 k-points, bands at 145 k-points, spin-polarised): 13 to 21 s each on 16 vCPUs (AMD EPYC), summing to 50 s.", "Together these used 38 vCPU-minutes."]}}